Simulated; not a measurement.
{"formula": "LaRuSi", "space_group": "P4/nmm", "property": "orbital make-up of the electronic states", "method": {"name": "r²SCAN, with Löwdin's projections of the states", "program": "our DFT code", "known_error": "In our tests on 61 crystals, our DFT code and VASP agreed within 0.05 eV on a centre and 1 point on a share nine times in ten, but another choice of orbitals often changes a share by 10 to 60% of itself, and typically moves a centre by 0.1 eV, or by 0.3 for an early metal's d and 0.7 for a metal's p."}, "notes": ["Our DFT code projects the states on free atoms' orbitals, made orthogonal by Löwdin's method, and our own script averages over energy, so counts and shares are approximate.", "A shell's centre is the mean energy of the middle 80% of its filled states, over all its element's atoms, and its marks are the means around their 10% and 90% points. Its count includes its share of the bonds, so a formally empty shell has one too.", "Energies are from the Fermi level, and states are counted down to −12 eV, or −17 for La 5d and Si 3p. A shell may have gaps between its marks, so its centre is a mean and needn't be a level. Weight in a distant band can pull a mark far out, and the centre too.", "Densities of states are of both spins, and are converged to about 5%, except beside narrow peaks and in dips. Those at the Fermi level are averaged over about 0.1 eV, so beside a steep edge they take in its tail.", "The rest of the states lies in shells that aren't named, such as most elements' outer s, or in no orbital, as between the atoms. Most metals' empty p shells aren't projected on, so their neighbours' counts and shares take in part of that weight.", "The d shell of La is wide enough to take in part of the neighbours' states, so its weight in the filled states and at the Fermi level can be too high.", "The f shell of La is empty in the free atom, so its count is mixed in from other states, and its weight in the filled states and at the Fermi level depends much on the projection."], "values": {"filled_shells": {"La 5d": {"electrons_per_atom": 2.2, "centre_eV": -1.96, "lower_mark_eV": -6.2, "upper_mark_eV": -0.2}, "La 4f": {"electrons_per_atom": 0.2, "centre_eV": -1.78, "lower_mark_eV": -4.6, "upper_mark_eV": -0.2}, "Ru 4d": {"electrons_per_atom": 7.4, "centre_eV": -2.53, "lower_mark_eV": -4.9, "upper_mark_eV": -0.9}, "Si 3p": {"electrons_per_atom": 2.7, "centre_eV": -3.06, "lower_mark_eV": -4.7, "upper_mark_eV": -0.9}}, "states_at_the_fermi_level_per_eV_per_atom": 0.73, "mean_states_per_eV_per_atom_in_ranges_from_the_fermi_level": {"−1.5 to 0 eV": 0.87, "−0.3 to 0 eV": 0.79, "0 to 0.3 eV": 0.62, "0 to 1.5 eV": 0.66}, "shares_at_the_fermi_level_percent": {"La 5d": 55, "Ru 4d": 20, "Si 3p": 12, "La 4f": 4, "the rest": 10}, "states_at_the_fermi_level_per_eV_per_atom_of_its_element": {"La 5d": 1.2, "La 4f": 0.08, "Ru 4d": 0.45, "Si 3p": 0.25}}, "structure": {"origin_choice": 2, "cell": {"a": 4.247, "c": 7.191}, "sites": [["La", "2c", 0.25, 0.25, 0.3132], ["Ru", "2a", 0.75, 0.25, 0], ["Si", "2c", 0.25, 0.25, 0.8373]], "relaxed_in": "r²SCAN", "starting_structure": "a measured one from the Crystallography Open Database"}, "ground_state": {"method": "r²SCAN", "program": "our DFT code", "energy_above_hull_meV_per_atom": 0, "magnetic_order": "none"}, "notes_on_the_results": {"notes": ["Within 1.5 eV of the Fermi level the density of states, per eV and atom and averaged over about 0.1 eV, is highest (1.78) at −1.20 eV. It stays above half of that from −1.43 to −1.02 eV. Within 1.5 eV of the Fermi level it is lowest (0.21) at +0.45 eV."]}, "run_times": {"this_property": ["Our DFT code, r²SCAN single point with density of states (6 atoms, 405 k-points, 2,304-point k-mesh for the density of states): 41 s on 4 vCPUs (AMD EPYC)."]}}